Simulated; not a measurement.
{"fragment": "H", "formula": "H", "covered_by": "H*, 8 in the cell, or 7.9 a nm²", "face": "Rh(111)", "about": "Part of a network of reactions for the thermal atomic layer deposition of Rh on itself. The slab was cut from the crystal at rev-vdW-DF2's lattice (a = 3.811 Å), and is 6.6 Å thick, with its lowest 50% of atoms held. In rev-vdW-DF2's tests of this slab with Cl, CO and an adatom, a finer k-mesh than the energies' moved an energy of adsorption by up to 0.01 eV (0.6%), a wider cell (where the site was the same) by 0.04 eV (2.1%), and more held layers by 0.06 eV (3.0%), where the percentages are of those energies' mean size. The clean slab has no moment in rev-vdW-DF2, but r²SCAN+rVV10 has a magnetic state that is 3 meV an atom lower, which isn't used.", "method": "Plane-wave PAW DFT in our DFT code. rev-vdW-DF2 made the structures and vibrations, from starts that learned potentials proposed, and r²SCAN+rVV10, optB88-vdW and RPBE are single points on those structures. optB88-vdW is close kin to rev-vdW-DF2, so their agreement shows little. RPBE has no dispersion, so it binds large fragments too weakly, to the slab and to each other. A star marks what is adsorbed. Energies are electronic, with no zero-point energy unless they say so. PET-MAD ran with D3 dispersion. The slab is Rh64, with its lowest 32 atoms held, in a cell of 1.01 nm² by 22.5 Å, with a dipole correction. Its k-mesh is 2×2 shifted for structures and 3×3 shifted for energies, which are extrapolated from a Gaussian smearing of 0.2 eV. Each energy had a search for lower electronic states. rev-vdW-DF2's also tested for a magnet, and the other methods have spin only where it found one. In a bond or a structure the slab's atoms are marked (s) and the layer's (l), and z is from the slab's highest atom under the layer alone. Atoms count as bonded within 1.22 times the sum of their covalent radii plus 0.1 Å, and hollows of different stacking aren't told apart. Wavenumbers are with the slab held still, so by the reduced mass the stretch of a bond to one of its atoms is too low, by up to about half where that atom is much the lighter. The layer is held still too, so the stretch of a heavy atom's bond to one of its light atoms can be several times too low. The layer's copies are spectators, and whatever the equation names is added to them. Every structure has that same count, which stay whole on the slab but are arranged anew, and its energy is taken against the layer alone, as its own search arranged it, which needn't be the lowest way. What is added can squeeze the spectators into the rest of a small cell, which can cost more than on a wide face at this coverage. Only a metal atom that is added, bare or in a complex, may bond to spectators, and not if one of its ligands is their like. Any other bond to one counts as another species, and so as another step. Whether such a layer would form, or last at a process's temperature, isn't tested here.", "the_layer_alone_in_rev-vdW-DF2": {"copies_by_their_bonds": {"H to 3 Rh": 8}}, "known_errors": ["Against 9 binding energies of H, O and small molecules on Ru, Rh and Ir, derived from measurements, the mean absolute error was 0.33 eV (29% of the mean size) in rev-vdW-DF2, 0.49 (43%) in r²SCAN+rVV10, 0.33 (29%) in optB88-vdW and 0.29 (25%) in RPBE. In rev-vdW-DF2, all of them were too strong. RPBE's error is mostly that of NH₃ and two alkanes, which it binds too weakly or not at all. In rev-vdW-DF2, 7 differences between them of over 0.2 eV (0.61 on average) were 25% off, and 100% had the right sign. So rev-vdW-DF2 missed our pass mark (0.2 eV and 25%, with differences under 50% off and 85% right in sign). Trends between faces are barely tested. No measured case had a halogen, a precursor or a large ligand, or was on Mo or a compound.", "That check is of clean faces. Among spectators only two values were checked, water's binding among O on Ru and CO's barrier to burning among O on Rh (with 0.44 of a layer, against the measured 0.5), and the mean absolute error was 0.18 eV (20% of the mean size) in rev-vdW-DF2, 0.33 (37%) in r²SCAN+rVV10, 0.18 (21%) in optB88-vdW and 0.27 (30%) in RPBE. These are too few for a pass.", "A lower arrangement may exist. A fragment that is no step's reactant has seldom had such a start.", "Of 161 random states and tops on covered faces, a search twice as long from another seed found one lower by over 0.1 eV for 29 (18%), by 1.12 eV at most, and only a higher one for 25. It found one for 1 of the 2 that had none.", "In 14 random cases with no spin in the narrower cells, VASP's r²SCAN+rVV10 gave the saddles' heights over their two ends within 0.008 eV of this program's on average (1.0% of their mean size), and 0.04 eV at worst."], "search": "The learned potential PET-MAD relaxed 56 starts, and then 32 changes to the lowest. Another learned potential relaxed the lowest again. DFT relaxed 5 of the proposed structures.", "reaction": "0.5 H2(g) → H*", "its_energy_eV": {"covered": {"rev-vdW-DF2": -0.47, "r²SCAN+rVV10": -0.56, "optB88-vdW": -0.39, "RPBE": -0.32, "range": "0.24 eV, 55% of their mean size (0.17 eV without RPBE)", "signs": "agree"}, "clean": {"rev-vdW-DF2": -0.52, "r²SCAN+rVV10": -0.64, "optB88-vdW": -0.46, "RPBE": -0.37}}, "rise_from_the_clean_face_eV": {"rev-vdW-DF2": 0.05, "r²SCAN+rVV10": 0.07, "optB88-vdW": 0.06, "RPBE": 0.06, "range": "0.02 eV, of values near zero (0.02 eV without RPBE)", "signs": "agree"}, "in_rev-vdW-DF2": {"bonded": "H to 3 Rh", "bonded_on_the_clean_face": "H to 3 Rh", "bonds_to_the_slab_Å": {"H1–Rh(s)": [1.84, 1.85, 1.86]}, "bader_charge_e": -0.13, "work_function_eV": {"the_layer_alone": 5.46, "with_it": 5.48}, "wavenumbers_cm-1": "645 683 1132", "to_the_nearest_spectators_Å": ["H1–H(l) 3.09", "H1–H(l) 3.12", "H1–H(l) 3.15"], "structure_Å": "H1 0.00 0.00 1.02; Rh(s) -0.03 1.56 0.00; Rh(s) 1.33 -0.76 0.00; Rh(s) -1.35 -0.76 0.01; H(l) 2.68 -1.53 0.97; H(l) -0.04 3.12 0.98; H(l) -2.74 -1.55 0.98"}, "run_times": ["a search for a fragment's layers with the learned potential PET-MAD (88 atoms): 686 s on 16 vCPUs (AMD EPYC).", "anneals by molecular dynamics, and relaxations with a learned potential, and not DFT (72 atoms): 134 s on one shared H100.", "relaxations with a learned potential, and not DFT, 2 runs (72 to 73 atoms): 1 s each on one shared H100.", "rev-vdW-DF2 relaxation of a slab in our DFT code, 9 runs (72 to 73 atoms): 29 to 42 s each on 16 vCPUs (AMD EPYC).", "rev-vdW-DF2 single point on a slab in our DFT code, with a search for lower electronic states, 3 runs (72 to 73 atoms): 29 to 210 s each on 16 vCPUs (AMD EPYC).", "a search for a fragment's poses with the learned potential PET-MAD (65 atoms): 43 s on 16 vCPUs (AMD EPYC).", "a search for a fragment's poses among spectators with the learned potential PET-MAD (73 atoms): 69 s on 16 vCPUs (AMD EPYC).", "r²SCAN+rVV10 single point on a slab in our DFT code, with a search for lower electronic states, 2 runs (72 to 73 atoms): 104 to 137 s each on 16 vCPUs (AMD EPYC).", "optB88-vdW single point on a slab in our DFT code, with a search for lower electronic states, 2 runs (72 to 73 atoms): 31 to 56 s each on 16 vCPUs (AMD EPYC).", "RPBE single point on a slab in our DFT code, with a search for lower electronic states, 2 runs (72 to 73 atoms): 29 to 30 s each on 16 vCPUs (AMD EPYC).", "rev-vdW-DF2 force constants of an adsorbate by finite differences in our DFT code (73 atoms): 68 s on 16 vCPUs (AMD EPYC)."]}